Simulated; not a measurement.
{"material": "amorphous Sb₁₇Se₈₃", "family": "selector and phase-change alloys", "design": {"base": "Se", "second": "Sb", "second_percent": 17, "third": null, "third_percent": 0, "fourth": null, "fourth_percent": 0}, "nominal_atomic_percent": {"Sb": 17.0, "Se": 83.0}, "method": "One cell of this glass, which learned potentials quenched from the melt and DFT then relaxed. One cell's values scatter about the glass's. The melts were cooled under a load, which was chosen to bring six trial glasses near their measured densities. So fast a quench leaves more disorder than a real glass has, and the composition may really crystallise or unmix. VASP then calculated the cells in r²SCAN+rVV10 at one k-point, without spin. A cell counts as relaxed if no force is over 0.15 eV/Å. A learned potential proposes how the ions follow a strain or a field, and directions in which it slides are pinned. That can leave one cell's modulus a fifth too high. The moduli are Voigt's averages, an upper bound. Neighbours are counted within 0.4 Å of the sum of their covalent radii but not across four-membered rings, and their means are over the atoms. The mean bond length averages each kind of bond's median. The formation energy is from the elements' crystals and molecules, whose runs had their own cutoff and k-meshes, with no correction. The electrons' responses are plain r²SCAN's. The spectrum is of independent electrons on a finer mesh, with the empty bands raised by HSE06's shift. Tauc's line is fitted where α is 100,000 to 400,000 per cm. The index is at 1550 nm, from that spectrum alone. The index leaves out the defects' absorption, below the Tauc gap or under 0.25 eV in r²SCAN. A nearly gapless cell's index can be a fifth from the others'.", "check_against_measurements": {"summary": "Against measurements on chalcogenide films and glasses, this method's mean error, and its root-mean-square error in a change, were: density 3% low and 4% (32 cases, and 1 with no value); Young's modulus 14% low and 20% (32 cases); index 7% high and 11% (18 cases); dielectric constant κ 4% high and 24% (8 cases, and 2 with no value); Tauc gap 22% low and 29% (27 cases). Over amorphous materials of all sorts, they were 1% high and 2% for 50 bond lengths, and 1% high and 13% for 53 coordination numbers. Between like materials the Tauc gap did no better than predicting no change. There were too few cases to judge dielectric constant κ. No formation energy or thermal conductivity was compared.", "properties": {"density": {"bar": "met", "least_change_taken_as_resolved": "10%"}, "Young's modulus": {"bar": "missed, with an error in a change of 20%, against a bar of 13% and 44% for predicting no change", "least_change_taken_as_resolved": "22%"}, "refractive index": {"bar": "missed, with an error in a change of 11%, against a bar of 3.5% and 22% for predicting no change", "least_change_taken_as_resolved": "13%"}, "mean bond length": {"bar": "missed, with an error in a change of 2.7% among films, against a bar of 2% and 22% for predicting no change", "least_change_taken_as_resolved": "4%"}, "mean coordination number": {"bar": "missed, with an error in a change of 13% (15% among films), against a bar of 10% and 69% for predicting no change", "least_change_taken_as_resolved": "17%"}}, "failed": {"Tauc gap, between like materials": "an error in a change of 29%, against a bar of 9% and 24% for predicting no change"}}, "atoms_in_the_cell": {"Sb": 16, "Se": 81}, "density_g_per_cm3": 4.649, "youngs_modulus_gpa": 12.755, "mean_bond_length_angstrom": 2.498, "formation_energy_ev_per_atom": -0.001, "bulk_modulus_gpa": 11.331, "shear_modulus_gpa": 4.859, "failures": [], "structure_from_the_learned_potential": {"cubic_cell_side_angstrom": 14.224, "positions_angstrom": {"Sb": [[11.152, 11.635, 11.712], [11.271, 1.118, 11.974], [8.825, 2.324, 3.992], [5.12, 13.913, 1.151], [12.969, 1.929, 4.806], [6.672, 0.25, 10.853], [0.782, 12.123, 11.258], [2.042, 9.448, 4.519], [8.112, 12.189, 8.113], [14.117, 1.309, 8.935], [12.984, 2.165, 1.176], [12.466, 8.01, 11.831], [13.116, 5.026, 9.511], [3.024, 2.716, 7.835], [7.451, 12.905, 4.201], [1.614, 5.693, 4.93]], "Se": [[12.477, 3.136, 13.055], [10.919, 7.665, 7.129], [11.467, 4.772, 4.167], [5.36, 12.005, 5.457], [3.613, 9.385, 10.97], [2.983, 9.414, 6.989], [13.332, 11.887, 9.284], [8.112, 12.304, 10.717], [8.456, 4.912, 7.714], [6.725, 5.231, 13.582], [0.069, 3.141, 6.618], [2.213, 4.115, 1.682], [0.045, 13.368, 3.898], [7.797, 0.937, 6.099], [3.461, 7.362, 3.942], [0.037, 6.277, 12.738], [11.65, 7.655, 3.122], [9.621, 14.223, 7.284], [9.077, 2.488, 13.329], [1.807, 6.251, 7.462], [2.79, 1.741, 13.848], [8.745, 1.794, 9.811], [9.98, 6.748, 14.183], [9.823, 10.538, 13.725], [1.0, 0.694, 0.751], [3.899, 13.924, 5.359], [4.756, 12.983, 12.289], [3.187, 12.662, 2.482], [1.547, 2.976, 10.051], [12.889, 8.807, 1.424], [13.434, 11.294, 2.902], [5.504, 2.34, 8.598], [0.174, 8.333, 10.059], [11.14, 11.462, 2.823], [8.79, 7.146, 8.186], [14.209, 8.051, 5.123], [6.218, 9.483, 8.484], [6.289, 4.051, 1.302], [0.797, 7.844, 1.811], [5.52, 8.569, 12.027], [5.381, 10.003, 2.244], [8.928, 8.505, 12.958], [14.123, 4.436, 1.839], [3.746, 3.873, 5.025], [10.312, 0.274, 3.434], [13.956, 0.26, 11.545], [3.819, 5.249, 8.066], [1.579, 7.675, 13.807], [9.406, 0.108, 1.215], [11.159, 5.981, 10.89], [10.381, 10.861, 8.155], [8.387, 3.539, 11.303], [13.41, 10.963, 12.956], [3.25, 0.523, 11.868], [11.343, 13.672, 0.026], [4.836, 5.026, 12.111], [8.314, 10.179, 4.768], [13.817, 9.774, 8.301], [7.945, 5.869, 4.209], [5.062, 8.455, 6.552], [10.53, 10.756, 5.054], [2.086, 13.126, 6.595], [2.699, 2.554, 3.373], [6.831, 11.795, 1.576], [12.176, 5.731, 7.098], [5.647, 14.217, 8.351], [10.749, 3.967, 2.098], [2.37, 14.002, 8.739], [2.309, 11.474, 0.707], [5.921, 6.608, 10.8], [11.834, 2.75, 9.472], [9.538, 7.693, 2.086], [6.111, 0.914, 3.247], [12.858, 13.717, 5.777], [4.679, 10.883, 9.451], [10.703, 3.037, 5.764], [10.301, 9.634, 10.179], [4.061, 9.737, 0.418], [6.115, 5.894, 2.817], [6.824, 4.716, 6.049], [7.262, 0.95, 13.49]]}}, "structure_relaxed_by_dft": {"cubic_cell_side_angstrom": 14.392, "positions_angstrom": {"Sb": [[11.402, 11.664, 11.841], [11.769, 0.83, 12.046], [9.026, 3.0, 2.577], [4.772, 14.307, 1.653], [12.771, 1.711, 4.695], [6.98, 0.144, 11.249], [0.88, 12.133, 11.19], [1.904, 9.35, 4.501], [8.341, 11.946, 7.986], [14.107, 1.25, 8.721], [13.406, 2.078, 0.996], [12.738, 7.962, 11.954], [13.191, 4.942, 9.464], [2.951, 1.912, 7.664], [7.724, 13.669, 4.25], [1.395, 5.624, 5.084]], "Se": [[12.793, 2.988, 13.049], [10.815, 7.444, 7.412], [11.679, 4.838, 4.062], [5.884, 12.441, 5.72], [3.708, 9.36, 11.256], [2.89, 9.395, 7.096], [13.612, 11.9, 9.204], [8.343, 12.463, 11.006], [8.053, 4.881, 7.585], [6.16, 4.32, 0.161], [14.217, 2.873, 6.473], [2.307, 4.081, 1.634], [14.226, 13.612, 4.514], [8.263, 1.06, 6.184], [3.277, 7.169, 4.117], [0.269, 6.333, 12.799], [12.032, 7.733, 2.812], [9.746, 14.172, 7.506], [9.203, 2.087, 13.902], [1.87, 6.276, 7.63], [2.734, 2.127, 13.602], [8.57, 2.212, 10.442], [9.983, 6.951, 14.189], [10.202, 10.663, 13.977], [1.304, 0.806, 0.56], [4.112, 14.07, 5.557], [4.777, 13.555, 12.481], [3.07, 12.801, 3.004], [1.547, 2.908, 9.65], [13.216, 9.152, 1.295], [13.398, 11.826, 2.959], [5.398, 2.434, 8.502], [0.165, 8.261, 10.061], [11.148, 11.683, 3.274], [8.779, 6.847, 8.561], [14.203, 8.147, 5.153], [6.189, 9.307, 8.602], [5.275, 5.433, 2.027], [0.836, 7.977, 1.725], [5.511, 8.623, 12.554], [5.558, 10.538, 2.323], [8.934, 8.842, 13.205], [0.008, 4.439, 1.661], [3.574, 3.923, 5.087], [10.236, 0.653, 2.808], [14.305, 0.171, 11.556], [4.085, 5.897, 7.819], [1.773, 7.711, 13.931], [9.977, 13.699, 0.87], [11.424, 5.902, 11.037], [10.663, 10.79, 8.321], [8.658, 3.684, 12.221], [13.784, 10.853, 12.845], [3.269, 0.816, 11.702], [12.125, 13.687, 14.282], [4.905, 4.988, 12.686], [8.561, 10.668, 5.453], [13.957, 9.71, 8.296], [8.327, 6.032, 4.062], [4.815, 8.256, 6.731], [10.866, 10.315, 5.261], [2.347, 13.012, 6.652], [2.64, 2.533, 3.387], [6.623, 12.388, 1.312], [12.025, 5.491, 7.119], [6.069, 0.221, 8.769], [11.169, 4.315, 1.764], [2.591, 13.902, 8.835], [2.444, 11.9, 0.921], [6.178, 6.596, 11.556], [11.97, 2.598, 9.514], [9.865, 7.839, 1.993], [6.143, 1.247, 3.496], [12.305, 13.85, 5.955], [4.804, 10.775, 9.693], [10.143, 3.16, 5.066], [10.377, 9.707, 10.402], [3.99, 9.988, 0.742], [6.731, 7.132, 2.73], [6.707, 5.293, 5.712], [7.094, 0.961, 13.786]]}}, "run_times": ["melt and quench on a learned NEP in LAMMPS, and an anneal on PET-MAD-S 1.6, 6 runs (97 to 104 atoms): 671 to 757 s each on 4 vCPUs (Intel Xeon).", "r²SCAN+rVV10 relaxation in VASP, 6 runs (97 to 104 atoms): 1,001 to 2,641 s each on 16 vCPUs (AMD EPYC).", "r²SCAN response to a field in VASP, with no result: 106 s on 16 vCPUs (AMD EPYC).", "r²SCAN+rVV10 elastic constants in VASP, 6 runs (97 to 104 atoms): 689 to 1,802 s each on 16 vCPUs (AMD EPYC, Intel Xeon).", "HSE06 levels in VASP, 4 runs (97 to 104 atoms): 178 to 283 s each on 16 vCPUs (AMD EPYC).", "r²SCAN optical spectrum in VASP, 4 runs (97 to 104 atoms): 422 to 832 s each on 16 vCPUs (AMD EPYC, Intel Xeon).", "r²SCAN response to a field in VASP, 3 runs (97 to 103 atoms): 1,496 to 2,870 s each on 16 vCPUs (AMD EPYC, Intel Xeon).", "r²SCAN+rVV10 force constants in VASP, 2 runs (97 to 103 atoms): 757 to 1,055 s each on 16 vCPUs (AMD EPYC).", "r²SCAN+rVV10 force constants in VASP, with no result: 399 s on 16 vCPUs (AMD EPYC)."]}